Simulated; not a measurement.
{"formula": "La2CoSnO6", "space_group": "P2_1/c", "property": "magnetic ground state among collinear orders", "method": {"name": "r²SCAN+U (U = 2.3 eV on Co)", "program": "dft", "known_error": "On oxides and halides with a U in our tests, it told rightly whether a magnet has a net moment or is an antiferromagnet in 158 of 184, missed measured ordered moments by 0.3 μB on average, and gave an order to 10 of 11 that really have none. Its competing phases and elements may have used one too. Put on one zero, their energies agreed within 0.13 meV per atom in nine of ten, but about one magnetic run in fifty ended in another state."}, "notes": ["The moments are spins alone, and a site's is that within a sphere whose radius is about 0.4 of its atom's shortest bond.", "The values with spin–orbit coupling rest on a further run, with no atom moved and the spins started along c. All the others leave it out.", "In our tests on oxides, the gap in r²SCAN with a U missed measured ones by 0.5 eV on average, and was about as often too wide as too narrow."], "caution": "Some of these results are doubtful; see the notes after them.", "values": {"magnetic_order": "antiferromagnetic", "kind_of_order_is_decided_in_this_method": true, "net_moment_μB_per_formula_unit": 0.0, "site_moments_μB": {"Co": [2.62, -2.62]}, "with_spin_orbit": {"sizes_of_spin_moments_μB": {"Co": 2.62}}, "without_it_on_the_same_k_points": {"sizes_of_spin_moments_μB": {"Co": 2.62}}, "list_of_orders": [{"order": "the ground state's order (spins opposed in all of the Co–Co pairs at 5.64 Å, half at 5.70 Å and all at 5.79 Å)", "energy_meV_per_magnetic_atom": -4.8}, {"order": "spins opposed in none of the Co–Co pairs at 5.64 Å, all at 5.70 Å and none at 5.79 Å", "energy_meV_per_magnetic_atom": -3.8}, {"order": "spins opposed in all of the Co–Co pairs at 5.64 Å, half at 5.70 Å and none at 5.79 Å", "energy_meV_per_magnetic_atom": -3.3}, {"order": "spins opposed in none of the Co–Co pairs at 5.64 Å, half at 5.70 Å and all at 5.79 Å", "energy_meV_per_magnetic_atom": -3.3}, {"order": "parallel spins", "energy_meV_per_magnetic_atom": 0}]}, "structure": {"cell": {"a": 5.645, "b": 5.79, "c": 9.808, "beta": 124.94}, "sites": [["La", "4e", 0.2368, 0.0489, 0.7496], ["Co", "2a", 0, 0, 0], ["Sn", "2d", 0.5, 0, 0.5], ["O", "4e", 0.158, 0.2013, 0.4506], ["O", "4e", 0.2486, 0.7087, 0.4475], ["O", "4e", 0.3493, 0.0305, 0.2532]], "relaxed_in": "r²SCAN+U (U = 2.3 eV on Co)", "starting_structure": "a calculated one from the Alexandria database"}, "ground_state": {"method": "r²SCAN+U", "program": "dft", "energy_above_hull_meV_per_atom": 0}, "notes_on_the_results": {"notes": ["By their coarse meshes of k-points, the list's energies can be several meV off.", "Spins are opposed in all of the Co–Co pairs at 5.64 Å and in half at 5.70 Å. The spins form alternating (1 1 −1) layers, 4.0 Å apart.", "This is the lowest state found from nine collinear starts. The list's distances and energies, per Co, are from rougher runs with fewer k-points, on the structure relaxed from parallel spins. With the full k-points, and relaxed only where that promised a gain, this state lies 4.8 meV per Co below parallel spins. Relaxing this order promised next to no gain, so its structure is the one to which the parallel start relaxed. The list leaves out further states, from −1.8 up.", "The electrons with a U may settle in several states, and this is the lowest that a search found in this cell."]}}